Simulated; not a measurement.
{"formula": "ScNi2In", "space_group": "Pmma", "property": "optical response and colour of a metal", "method": {"name": "r²SCAN", "program": "dft", "known_error": "In our tests on 21 metals, its reflectance near 633 nm missed the measured one by 4 percentage points in the median, but by 19 to 28 in copper, TiN and AuAl₂, and in an earlier test by 38 in VN."}, "notes": ["The spectrum is that of independent particles, without local fields or spin–orbit coupling. The free electrons' damping isn't calculated, but taken as 0.1 eV. The transitions between bands are smeared by 0.1 eV, and their lifetimes, which would smooth peaks and dips, are left out.", "A reflectance is a flat surface's at normal incidence, and the colour is that of its mirror reflection in daylight. They and ε are means over polarisations. The film is free-standing and has that mean ε, and the sunlight is AM1.5G. The sphere is far smaller than the wavelength, and a value for a range is a mean over photon energy.", "The lowest plasmon is taken as the first energy at which ε₁ rises through zero with an ε₂ under 2, or under 5 if that zero is sharp. The strongest peak of energy loss can lie far higher. Over 8 eV ε₁ often grazes zero, so the plasmon can be many eV wide, and another zero could have counted. Its energy hasn't been tested against measurement."], "caution": "The crystal's structure or ground state is in some doubt; see the notes after the results.", "structure": {"cell": {"a": 4.871, "b": 3.923, "c": 6.757}, "sites": [["Sc", "2e", 0.25, 0, 0.2583], ["Ni", "2b", 0, 0.5, 0], ["Ni", "2e", 0.25, 0, 0.8883], ["In", "2f", 0.25, 0.5, 0.6369]], "relaxed_in": "r²SCAN", "starting_structure": "a calculated one from the Alexandria database"}, "values": {"unscreened_plasma_energy_of_free_electrons_eV": 4.25, "least_unscreened_plasma_energy_over_polarisations_eV": 3.62, "polarisation_of_plasmon_and_onset": "along b", "lowest_plasmon_eV": 12.52, "interband_onset_eV": null, "reflectance_percent": {"450 nm": 53, "550 nm": 56, "633 nm": 57, "650 nm": 59}, "permittivity_at_633_nm": {"ε1": -3.9, "ε2": 19}, "interband_ε2": {"0.5 eV": 63, "0.75 eV": 37, "1 eV": 31, "1.25 eV": 32, "1.5 eV": 27, "2 eV": 19, "3 eV": 13, "5 eV": 6.6}, "plasmonic_quality_−ε1/ε2_at_633_nm": 0.21, "colour_CIELAB": {"L*": 80, "a*": 0, "b*": 3, "C*": 3}, "sunlight_absorbed_by_an_opaque_piece_percent": 39, "daylight_through_a_10_nm_film_percent": 25, "width_of_hyperbolic_range_eV": 0.0, "absorption_of_a_small_sphere_in_water_um2_per_um3": {"400 to 700 nm": 17, "700 to 1350 nm": 5.0}, "mean_interband_ε2_from_800_to_2500_nm": 35}, "ground_state": {"method": "r²SCAN", "program": "dft", "energy_above_hull_meV_per_atom": 19, "magnetic_order": "none"}, "notes_on_the_results": {"notes": ["The free electrons' plasma energy is 4.25 eV (4.3 along a, 4.8 along b and 3.6 along c). The plasmon is given for light polarised along b, where the crystal conducts best. With the transitions between bands, the lowest plasmon lies at 12.52 eV, where that polarisation's ε₁ rises through zero and ε₂, with the free electrons' part, is 0.91.", "For light polarised along b, the ε₂ of the transitions between bands is already over 1 at 0.3 eV, the lowest energy that is looked at, so no onset is given. A clear window, in which it stays under 1 just above the plasmon, is looked for only where the plasmon lies under 5 eV.", "At 633 nm, depending on the polarisation, it reflects 58% along a, 59% along b and 56% along c, a contrast of 3 points.", "The absorption of a small sphere of it in water has no strong, clear peak between 0.5 and 5 eV, but rises to 81 μm² per μm³ by 5 eV. The sphere's plasmon needs ε₁ near −3.5 and a small ε₂.", "From 2.19 eV to 2.78 eV, ε₁ is negative for one polarisation and positive for another, and that is the widest of several such stretches. But to count as hyperbolic it has to be larger in size than ε₂ in both, and no such range is 0.05 eV wide. Within that stretch it comes nearest at 2.48 eV, where ε is −6.0 + 15i along a, −4.2 + 14i along b and 2.5 + 18i along c.", "The remaining notes are on the crystal's structure and ground state.", "Another structure of this formula, one from the Materials Project in space group Fm-3m, lies 12 meV per atom below the crystal."]}, "run_times": {"this_property": ["r²SCAN single point with independent-particle optics (8 atoms, 480 k-points, 240-point k-mesh for the optics, 132 bands, k·p interpolation between the k-points): 92 s on 4 vCPUs (AMD EPYC)."]}}